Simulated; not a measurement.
{"formula": "Y2ZrS5", "space_group": "Pnma", "property": "large polarons", "method": {"name": "r²SCAN, by Fröhlich's model and Feynman's solution of it, from the band masses, the Born charges and the vibrations at Γ", "program": "dft", "known_error": "In our tests on six simple semiconductors and halides, the electrons' coupling lay within 20% of the value that follows from measurements in five (listed by Devreese, arXiv:cond-mat/0004497) and was half of it in CuCl (whose measured phonon we took from memory), and holes, edges of d or f bands and compounds of Pb, Bi or Po weren't tested."}, "notes": ["Masses are in electron masses, at the polar phonons' energy from each band edge, and α is the Fröhlich coupling. The model leaves out short-range forces, which can trap a carrier whatever its α.", "The remaining notes are on the crystal's structure and ground state.", "The gap in r²SCAN is typically 20 to 30% too narrow, by our tests."], "values": {"electron_frohlich_coupling": 1.16, "electron_polaron_binding_meV": 46, "electron_polaron_mass_m_e": 1.0, "hole_frohlich_coupling": 0.99, "hole_polaron_binding_meV": 39, "hole_polaron_mass_m_e": 0.78, "mean_longitudinal_polar_phonon_meV": 39}, "structure": {"cell": {"a": 11.599, "b": 7.752, "c": 7.267}, "sites": [["Y", "8d", 0.1791, 0.0026, 0.0201], ["Zr", "4c", 0.494, 0.25, 0.0774], ["S", "4c", 0.208, 0.25, 0.3084], ["S", "4c", 0.3186, 0.25, 0.8305], ["S", "4c", 0.497, 0.25, 0.4487], ["S", "8d", 0.0949, 0.0366, 0.6597]], "relaxed_in": "r²SCAN", "starting_structure": "a calculated one from the Materials Project"}, "ground_state": {"method": "r²SCAN", "program": "dft", "energy_above_hull_meV_per_atom": 0, "magnetic_order": "none"}, "notes_on_the_results": {"notes": ["ε∞ is 8.19 and ε₀ is 18.3, and 1/ε∞ − 1/ε₀, as a mean over directions, is 0.0674. The longitudinal polar modes that screen most lie between 31 and 45 meV.", "Electrons, at Γ: the conductivity mass is 0.81, and α uses ⟨√m⟩² = 0.83. Summed over the polar modes, α is 1.16, and with a mean phonon of 39 meV the length √(ħ/2mω) is 10.9 Å. The polaron is bound by 45.7 meV, and its mass is 1.0.", "Holes, at Γ: the conductivity mass is 0.65, and α uses ⟨√m⟩² = 0.61. Summed over the polar modes, α is 0.99, and with a mean phonon of 39 meV the length √(ħ/2mω) is 12.7 Å. The polaron is bound by 39.1 meV, and its mass is 0.78.", "Each band within 0.12 eV of an edge is calculated out to 0.4 Å⁻¹ from it, and interpolated smoothly between the calculated directions. The conductivity mass is from the carriers' mean squared speed in those bands, by Boltzmann's weights. Their kT is set to two fifths of the phonons' energy, so that a parabolic band's current would be carried at that energy.", "For the coupling and the range of masses, a band is taken as a parabola in each direction, which understates α and the polaron's mass where it flattens further out. Where it doesn't reach the phonons' energy, the parabola is fitted where it comes nearest to that, and is rough. In the coupling, a split-off band counts by its Boltzmann factor at 300 K, or is left out if it's over 0.04 eV away and flat in some direction. A polaron's mass is the conductivity mass times the factor that Feynman's whole solution gives for the ellipsoid that best fits its band."]}, "run_times": {"this_property": ["r²SCAN DFPT Γ-point phonons, permittivity and Born charges with their ground state (32 atoms, 24 k-points, further k-points of its own for the field's response): 4.5 min on 16 vCPUs (AMD EPYC).", "r²SCAN single point with band energies (32 atoms, 18 k-points, bands at 56 k-points): 25 s on 16 vCPUs (AMD EPYC).", "Together these used 79 vCPU-minutes."]}}